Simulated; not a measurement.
{"formula": "Ag3PO4", "space_group": "P-43n", "property": "Seebeck coefficient against doping and temperature", "of": {"carriers": "holes"}, "method": {"name": "Boltzmann equation at a constant relaxation time, on r²SCAN's bands with spin–orbit coupling", "program": "The DFT code and BoltzTraP2 26.3.1", "known_error": "In our tests on 18 doped crystals with gaps under 1 eV in r²SCAN, it missed 76 measured coefficients by 24 μV/K in the median, and nine in ten by under 100."}, "notes": ["BoltzTraP2 interpolated the bands from 66 k-points that symmetry leaves distinct, and misses further points near the edges by about 1 meV.", "The undoped values hang on the gap, and the coefficient above all on the assumption that electrons and holes have the same relaxation time. At 300 K they hold only for a perfect crystal, since a real one's defects can outnumber so few carriers. At 300 K the coefficient can be tens of μV/K off, since the sums count no state over 18 kT from the Fermi level.", "Each mass is that of one parabolic band with as many holes and the same conductivity or Seebeck coefficient. Those are of the holes alone, and count the undoped crystal's own among them.", "While one sign of carrier conducts, the coefficient depends on how the relaxation time changes with energy, and not on its length. The second set of values has scattering in proportion to the density of states, which in doped crystals missed measurements by more, nearly always falling short, and sometimes had the wrong sign.", "Doping only moves the Fermi level in the static crystal's bands, which is crude at 10²¹ per cm³. Phonon drag and polarons are left out, and whether the crystal can be so doped or so heated isn't calculated.", "The remaining notes are on the crystal's structure and ground state.", "A real form can lie above another if it is made at high pressure or temperature. DFT can also misrank two forms, as r²SCAN puts rutile above anatase, and hcp Co above bcc.", "r²SCAN puts Cu's and Ag's filled d levels too high, so such a compound's gap is typically 0.8 to 1.5 eV too narrow, and can close."], "caution": "Some of these results are doubtful; see the notes after them.", "structure": {"cell": {"a": 6.019}, "sites": [["Ag", "6c", 0.25, 0.5, 0], ["P", "2a", 0, 0, 0], ["O", "8e", 0.1488, 0.1488, 0.1488]], "relaxed_in": "r²SCAN", "starting_structure": "a measured one from the Crystallography Open Database"}, "values": {"net_doping_per_cm3": [1e+18, 1e+19, 1e+20, 1e+21], "seebeck_coefficient_microvolt_per_K": {"300 K": [655, 457, 264, 109], "600 K": [258, 544, 357, 171], "900 K": [-212, 69, 386, 206]}, "seebeck_coefficient_with_scattering_by_density_of_states_microvolt_per_K": {"300 K": [592, 395, 204, 47], "600 K": [-518, 274, 286, 108], "900 K": [-337, -380, 57, 149]}, "conductivity_over_relaxation_time_1e18_per_ohm_m_s": {"300 K": [0.017, 0.17, 1.7, 15], "600 K": [0.024, 0.14, 1.4, 12], "900 K": [0.33, 0.26, 1.1, 9.9]}, "undoped_seebeck_coefficient_microvolt_per_K": {"300 K": -580, "600 K": -307, "900 K": -232}, "undoped_seebeck_coefficient_with_scattering_by_density_of_states_microvolt_per_K": {"300 K": -967, "600 K": -491, "900 K": -330}, "undoped_conductivity_over_relaxation_time_1e18_per_ohm_m_s": {"300 K": 3.7e-05, "600 K": 0.03, "900 K": 0.36}, "undoped_carriers_of_each_sign_per_cm3": {"300 K": 440000000000000.0, "600 K": 3.8e+17, "900 K": 4.8e+18}, "fermi_level_below_the_valence_band_top_eV": {"300 K": [-0.13, -0.07, -0.01, 0.09], "600 K": [-0.32, -0.21, -0.09, 0.05], "900 K": [-0.42, -0.36, -0.19, 0.0]}, "conductivity_mass_in_electron_masses": {"300 K": [1.7, 1.7, 1.7, 1.9], "600 K": [2.0, 2.0, 2.1, 2.3], "900 K": [2.6, 2.6, 2.6, 2.8]}, "seebeck_mass_in_electron_masses": {"300 K": [3.5, 3.5, 3.5, 4.0], "600 K": [3.7, 3.7, 3.7, 3.7], "900 K": [3.5, 3.5, 3.5, 3.4]}, "highest_power_factor_over_relaxation_time_1e10_W_per_m_K2_s": {"300 K": 18, "600 K": 36, "900 K": 42}, "doping_at_that_power_factor_per_cm3": {"300 K": 1e+21, "600 K": 1e+21, "900 K": 1e+21}, "seebeck_coefficient_at_that_power_factor_microvolt_per_K": {"300 K": 109, "600 K": 171, "900 K": 206}, "gap_of_these_bands_eV": 0.58}, "ground_state": {"method": "r²SCAN", "program": "dft", "energy_above_hull_meV_per_atom": 12, "magnetic_order": "none"}, "notes_on_the_results": {"notes": ["The undoped crystal's own electrons and holes change the coefficient by 10 μV/K or more up to 10¹⁸ per cm³ at 600 K and up to 10²⁰ at 900 K, and the second set's often at heavier doping and lower temperature too. Those values, of which some even have their sign reversed, hang on the gap, and on giving electrons and holes the same relaxation time. r²SCAN usually makes a gap too narrow. HSE06 gives these bands a gap of 1.76 eV.", "The bands have a gap of 0.58 eV, against a gap of 0.59 eV without spin–orbit coupling.", "Within 0.3 eV of their top, the valence bands have maxima at M (3 valleys), at Γ (one valley, 0.11 eV lower) and at Γ (one valley, shared by 2 bands, 0.13 eV lower). Valleys with a barrier of under 15 meV between them count as one.", "The highest power factor is sought among the dopings of 10¹⁷ to 10²¹ per cm³ that give the coefficient the carriers' own sign, and leave the Fermi level within 0.5 eV of the gap. At 300, 600 and 900 K it is still rising at one of those limits.", "The remaining notes are on the crystal's structure and ground state.", "The crystal lies 12 meV per atom above another structure of this formula, one built by analogy with a form of Ag₃VO₄, in space group C2/c."]}, "run_times": {"this_property": ["r²SCAN+SOC single point with band energies, 3 runs (16 atoms, 5×5×5 k-mesh): from 22 s (bands at 8 k-points) to 65 s (bands at 75 k-points) on 16 vCPUs (AMD EPYC), summing to 1.9 min.", "BoltzTraP2, band interpolation and Boltzmann transport (16 atoms, 18 bands, 66 irreducible k-points): 7 s on 4 vCPUs (AMD EPYC).", "BoltzTraP2, band interpolation and search for valleys (16 atoms, 18 bands, 66 irreducible k-points): 3 s on 4 vCPUs (AMD EPYC).", "Together these used 32 vCPU-minutes."]}}